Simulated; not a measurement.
{"property": "capture of carriers at a defect's level", "host": "4H-SiC", "formula": "SiC", "space_group": "P6_3mc", "defect": "vanadium (V, which isn't a vacancy) on a site of Si next to a vacancy of C", "symbol": "V_Si–v_C", "level": "(+2/+1)", "lies_on": "the hexagonal site of C and the quasi-cubic site of Si", "method": "Every value is calculated by DFT, and not measured, in our plane-wave PAW DFT code. Each is under its method's name: the screened hybrid HSE06; DD-r²SCAN, which is r²SCAN with a share of 1/ε∞ = 0.151 of unscreened exact exchange; the middle-range hybrid HISS; or plain r²SCAN, whose gap is too narrow. The cell has 160 sites, on r²SCAN's lattice, with a shifted 2×2×2 k-mesh and smooth cutoffs centred on 390 eV (HSE06, DD-r²SCAN, HISS and r²SCAN). Each charge's start came from a search of many sites, shapes and spins in r²SCAN and HSE06, on an earlier build. HSE06 relaxed those starts. To find two states that a downhill path joins, one charge's structure is then given the other charge and relaxed. Each method relaxed both states at those spins, and followed each along the line through the minima, with closed shells kept unpolarised. Lower electronic states were searched for at both minima's structures, and not at the other points. The points take a looser SCF tolerance than the default, which moved a test's energy by under 0.2 meV. Where the carrier leaves its orbital on the defect, the difference of the two curves is extended as a straight line. Levels have Kumagai and Oba's correction (Phys. Rev. B 89, 195205), and count from that method's own band edges. The ions beyond the cell are added, as a second vibration that a point charge displaces, to the relaxation energies, Huang–Rhys factors, light, barriers and cross-sections. Cross-sections follow Alkauskas, Yan and Van de Walle (Phys. Rev. B 90, 075202), on each method's anharmonic curves. All take HSE06's electron–phonon coupling with the bands within 26 meV of the edge, uncorrected for the cell's charge, and a point charge's Sommerfeld factor at HSE06's harmonic mean mass. That analysis is by our own code. There is no spin–orbit coupling, dispersion term, vibrational entropy or narrowing of the gap by vibrations.", "lab_check": {"result": "This kind missed most of the marks that were set before it was compared with measurements. Only its levels passed. The figures are HSE06's, mostly for Si, Ge and GaN, and no gate oxide or silicon nitride was checked.", "levels": "Passed in HSE06 and DD-r²SCAN, and missed in the other two. 55 of 57 were found, and missed by 0.13 eV on average (10% of the gap), and by up to 0.67. DD-r²SCAN's missed by 0.13, HISS's by 0.18 and r²SCAN's by 0.28. Differences within a host missed by 0.14 eV, which is 90% of their mean size, though those over 0.2 eV had the right sign in 93% of pairs. The only three in oxides (Ga₂O₃ and ZnO) were all about 0.4 eV too shallow (34 to 71% of their depth). HSE06's gaps of GaN and AlN are 8% too narrow, and the other hybrids' 5 to 16% too wide. Oxides' gaps may be further off.", "relaxation_energies": "Missed. 20 were too large by 0.17 eV on average (53% of the measured mean), as an offset and not a factor, and the other hybrids' were larger still. In GaN about 0.07 eV of that comes from how the measured ones are defined. Changes within a host were good to 28%, and those over 0.1 eV had the right sign in 96% of pairs. Ten phonon energies were 37% too low, largely as they leave out the ions beyond the cell.", "light": "Missed. All 16 energies were too low, by 0.45 eV on average (17%; DD-r²SCAN's missed by 12% and HISS's by 11%) and by up to 1.3 in ZnO, though changes over 0.2 eV within a host all had the right sign. Ten widths in GaN were within 11% on average, but their order was unreliable.", "cross_sections": "Missed badly. 30 of 44 got a value. The 16 that release under three times their relaxation energy were off by a median factor of 10, and by up to 10⁵. The other 14 were off by a median factor of about 6,000, and by up to 10¹⁰ or more, nearly all too low, as were all 7 at attractive centres.", "barriers": "Missed. The cross-sections' own had a value for only 11, which missed by 0.02 eV on average, or as much as their size. Of the 16 classical barriers on the curves, 8 were under 0.1 eV, and the rest were 0.12 to 2.3 eV. So a high barrier or a small cross-section here doesn't show that the real capture is slow."}, "known_error": "A random sample, of 69 levels of 25 defects, was repeated in HSE06 in a cell about twice as large, at one k-point. In gaps over 2 eV the levels moved by 0.3% of the gap on average, the relaxation energies by 1.5% of their mean and the barriers by 5% of theirs. In narrower gaps those were 1.3%, 7% and 27%, the last mostly in a few cases. Cross-sections typically moved under twofold, but at worst by over 10⁵ (in Ge). By the later, fuller set of those repeats, about one in nine distances between the minima, and one in seven Huang–Rhys factors, moved by 10% or more. Searching 26 crossings in all coordinates changed their barriers by about 20% of their mean, and lowered 5 by over 0.1 eV. In a small cell, VASP's HSE06 repeated 172 sums of the two relaxation energies to 0.3% of their mean in the wider gaps, and to 0.5% in the narrower. In one more it ended in another electronic state, and was 55% higher. A barrier that rests on an extended curve is rough. Searching 61 defects again, with three times the random moves, found a lower state at 7 of their 183 stable charges (4%).", "definitions": "Q is the mass-weighted distance along the straight line from the higher charge's minimum (x = 0) to the lower's (x = 1). A charge's relaxation energy is its energy at the other's structure above its own minimum. Its phonon energy is from the cell's curvature along Q about that minimum, and its Huang–Rhys factor counts the phonons in its relaxation. A barrier on the curves is the least classical energy at which the two states meet, with the carrier at its band's edge. Tunnelling or a crossing off the line can make a real activation energy far lower, and a repulsive centre's field adds to it. Marcus's is (released − λ)²/4λ, for the mean relaxation energy λ, where the two are within twofold. A capture is inverted if it releases more than the final charge's relaxation energy. Light's energies are vertical ones, between the level and that band's edge. They're given where they lie in the gap and both charges keep the carrier on the defect, and don't show that it glows. A width is at half height, for a Gaussian. It takes one vibration along the line for all those in the cell, and so is narrower than they would give wherever soft and stiff ones both take part. A cross-section is for direct capture by many phonons alone, into one final structure, and is the coefficient over √(3kT/m), with the density-of-states mass. It leaves out capture through excited or hydrogen-like states, other vibrations, Auger capture and light, so a real one can be far larger. The carrier is taken to be in its band, though many oxides trap holes by themselves. A host's atom between the sites, with an empty site beside it, has sometimes just swung aside by about 1 Å, with its bonds whole. A small v is a vacancy.", "notes_with_values_in_HSE06_unless_they_name_another_method": ["Some of these results are doubtful; see the notes after them."], "band_gap_eV": {"HSE06": 3.14, "DD-r²SCAN": 3.5, "HISS": 3.68, "r²SCAN": 2.61}, "level_above_valence_band_eV": {"HSE06": 0.41, "DD-r²SCAN": 0.48, "HISS": 0.44, "r²SCAN": 0.16}, "distance_between_the_minima_u½Å": {"HSE06": 1.0, "DD-r²SCAN": 1.04, "HISS": 0.98, "r²SCAN": 1.06}, "longest_move_of_an_atom_Å": {"HSE06": 0.11, "DD-r²SCAN": 0.11, "HISS": 0.1, "r²SCAN": 0.12}, "part_of_each_relaxation_energy_from_ions_beyond_the_cell_eV": 0.09, "states": [{"charge": 2, "net_spin_μB": 1, "structure_in_HSE06": "One V lies on a 4-fold site of Si, with 3 C at 1.92 to 2.06 Å. A 4-fold site of C is empty, 1.72 Å from the V.", "relaxation_energy_eV": {"HSE06": 0.36, "DD-r²SCAN": 0.37, "HISS": 0.4, "r²SCAN": 0.33}, "phonon_energy_meV": {"HSE06": 49, "DD-r²SCAN": 48, "HISS": 54, "r²SCAN": 43}, "Huang_Rhys_factor": {"HSE06": 6.3, "DD-r²SCAN": 6.6, "HISS": 6.6, "r²SCAN": 6.3}}, {"charge": 1, "net_spin_μB": 2, "structure_in_HSE06": "One V lies on a 4-fold site of Si, with 3 C at 2.01 to 2.06 Å. A 4-fold site of C is empty, 1.67 Å from the V.", "relaxation_energy_eV": {"HSE06": 0.39, "DD-r²SCAN": 0.4, "HISS": 0.44, "r²SCAN": 0.35}, "phonon_energy_meV": {"HSE06": 49, "DD-r²SCAN": 48, "HISS": 54, "r²SCAN": 44}, "Huang_Rhys_factor": {"HSE06": 6.8, "DD-r²SCAN": 7.2, "HISS": 7.2, "r²SCAN": 6.8}}], "electron_capture": {"reaction": "V_Si–v_C(+2) + e⁻ → V_Si–v_C(+1)", "centre": "attractive", "energy_released_eV": {"HSE06": 2.73, "DD-r²SCAN": 3.02, "HISS": 3.24, "r²SCAN": 2.45}, "barrier_rests_on_an_extended_curve_in": "HSE06, DD-r²SCAN, HISS and r²SCAN", "barrier_on_the_curves_eV": {"HSE06": "over 2.5", "DD-r²SCAN": "over 2.5", "HISS": "over 2.5", "r²SCAN": "over 2.5"}, "Marcus's_barrier_eV": {"HSE06": "over 2.5", "DD-r²SCAN": "over 2.5", "HISS": "over 2.5", "r²SCAN": "over 2.5"}, "emitted_light_eV": {"HSE06": 2.34, "DD-r²SCAN": 2.62, "HISS": 2.8, "r²SCAN": 2.1}, "its_width_at_0_K_eV": {"HSE06": 0.38, "DD-r²SCAN": 0.38, "HISS": 0.41, "r²SCAN": 0.36}, "absorbed_light_that_frees_the_carrier_eV": {"HSE06": 3.09, "DD-r²SCAN": 3.39, "HISS": 3.64}, "doubts_on_the_cross_section": "In HSE06 the capture releases over three times its relaxation energy, where one vibration gives far too little, and other routes usually take over. An attractive centre often captures much faster through its hydrogen-like states.", "direct_multiphonon_cross_section_at_300_K_cm²": {"HSE06": "under 1e-24", "DD-r²SCAN": "under 1e-24", "HISS": "under 1e-24", "r²SCAN": "under 1e-24"}, "in_HSE06": {"coupling_eV_per_u½Å": 0.0074, "coupling_taken_at": "V_Si–v_C(+1)", "Sommerfeld_factor_at_300_K": 19.0}}, "hole_capture": {"reaction": "V_Si–v_C(+1) + h⁺ → V_Si–v_C(+2)", "centre": "repulsive", "energy_released_eV": {"HSE06": 0.41, "DD-r²SCAN": 0.48, "HISS": 0.44, "r²SCAN": 0.16}, "barrier_rests_on_an_extended_curve_in": "HISS", "barrier_on_the_curves_eV": {"HSE06": 0.0, "DD-r²SCAN": 0.01, "HISS": 0.0, "r²SCAN": 0.02}, "Marcus's_barrier_eV": {"HSE06": 0.0, "DD-r²SCAN": 0.01, "HISS": 0.0, "r²SCAN": 0.02}, "emitted_light_eV": {"HSE06": 0.05, "DD-r²SCAN": 0.11}, "absorbed_light_that_frees_the_carrier_eV": {"HSE06": 0.8, "DD-r²SCAN": 0.88, "HISS": 0.88, "r²SCAN": 0.51}, "direct_multiphonon_cross_section_at_300_K_cm²": {"HSE06": 8.9e-18, "DD-r²SCAN": 8.5e-18, "HISS": 8.2e-18, "r²SCAN": 4.2e-18}, "its_range_among_the_hybrids_in_decades": 0.0, "in_HSE06": {"coupling_eV_per_u½Å": 0.027, "coupling_taken_at": "V_Si–v_C(+2)", "Sommerfeld_factor_at_300_K": 0.0028, "coefficient_at_300_K_cm³_per_s": 8.2e-11, "cross_section_cm²": {"150 K": 1.6e-18, "450 K": 1.9e-17}, "its_activation_energy_near_300_K_eV": 0.05}}, "agreement_between_methods": {"the_level_lies": {"in the gap's lower half": "HSE06, DD-r²SCAN, HISS and r²SCAN"}, "the_lower_barrier_on_the_curves_is": {"the hole's": "HSE06, DD-r²SCAN, HISS and r²SCAN"}, "the_electron's_capture_is": {"inverted": "HSE06, DD-r²SCAN, HISS and r²SCAN"}, "the_hole's_capture_is": {"inverted": "HSE06, DD-r²SCAN and HISS", "not inverted": "r²SCAN"}, "range_of_λ_among_the_hybrids_as_percent_of_its_mean": 11}, "atoms_in_HSE06": {"orbital_that_takes_the_carrier": "By Löwdin's projections at x = 0.5 and one k-point, which can make like atoms differ, it has 74% on V1 (mostly d), and 2% on the half of the atoms that is furthest from the defect.", "bonds_and_near_distances_that_change_most_Å_from_+2_to_+1": ["V1–Si3 3.115 → 3.014", "Si2–V1 3.114 → 3.016", "C4–V1 2.845 → 2.938", "C2–V1 1.922 → 2.010", "C1–V1 1.922 → 2.009", "Si4–C1 1.901 → 1.857", "Si5–C2 1.901 → 1.857", "Si2–Si3 3.258 → 3.218", "Si6–C2 1.882 → 1.853"], "shortest_distances_between_a_vacancy's_neighbours_Å": ["Si–V 2.93 → 2.93 (3.08 in the perfect crystal)", "V–Si 3.11 → 3.01 (3.08 in the perfect crystal)", "Si–V 3.11 → 3.02 (3.08 in the perfect crystal)", "Si–Si 3.25 → 3.21 (3.08 in the perfect crystal)", "Si–Si 3.25 → 3.21 (3.08 in the perfect crystal)", "Si–Si 3.26 → 3.22 (3.08 in the perfect crystal)"], "columns": "atom | place at x = 0, in Å from the defect's middle | move to x = 1, in Å | moments at x = 0 and 1, in μB | Bader charges likewise", "nearest_atoms": ["V1 | -0.73 -0.42 0.19 | 0.07 0.04 0.08 | 0.98 1.71 | 1.52 1.43", "C1 | -2.40 0.45 -0.20 | -0.02 0.02 -0.03 | -0.03 0.00 | -2.45 -2.61", "C2 | -0.81 -2.30 -0.20 | 0.01 -0.02 -0.03 | -0.03 0.00 | -2.45 -2.61", "Si1 | 0.76 0.44 -2.19 | -0.02 -0.01 0.02 | 0.00 0.03 | 2.24 2.25", "Si2 | 2.37 -0.51 0.46 | -0.03 0.01 -0.01 | 0.01 0.03 | 2.35 2.28", "Si3 | 0.74 2.31 0.47 | -0.01 -0.03 -0.01 | 0.01 0.03 | 2.35 2.27", "C3 | -0.81 -0.47 2.25 | 0.01 0.01 0.08 | 0.00 0.00 | -2.53 -2.62", "C4 | -0.81 -0.47 -2.65 | -0.01 0.00 -0.01 | 0.01 0.02 | -2.81 -2.81", "Si4 | -2.38 0.44 -2.10 | 0.00 0.00 0.01 | 0.00 0.01 | 2.85 2.87", "Si5 | -0.81 -2.28 -2.10 | 0.00 0.00 0.01 | 0.00 0.01 | 2.85 2.87", "Si6 | 0.73 -3.16 0.46 | -0.02 0.01 -0.02 | 0.01 0.01 | 2.87 2.87"]}, "curves_in_HSE06": {"columns": "x | Q in u½Å | the cell's energy in eV above its own minimum, of V_Si–v_C(+2) | of V_Si–v_C(+1). Brackets mark a point that the curve leaves out, as one charge's electrons are changing their state there or before it, and a dash one that wasn't obtained.", "points": ["-2.87 | -2.87 | 2.597 | –", "-2.12 | -2.12 | 1.404 | (3.040)", "-1.41 | -1.41 | 0.609 | 1.816", "-0.70 | -0.70 | 0.147 | 0.890", "0.00 | 0.00 | 0.000 | 0.300", "0.25 | 0.25 | 0.018 | 0.168", "0.50 | 0.50 | 0.070 | 0.074", "0.75 | 0.75 | 0.156 | 0.018", "1.00 | 1.00 | 0.273 | 0.000", "1.69 | 1.69 | 0.744 | 0.134", "2.47 | 2.47 | (1.447) | 0.587", "3.29 | 3.29 | – | 1.387", "4.18 | 4.18 | – | 2.591"]}, "host_crystal": {"primitive_cell_Å": ["3.0779 0.0000 0.0000", "-1.5390 2.6655 0.0000", "0.0000 0.0000 10.0772"], "supercell_matrix": [[0, 4, 0], [2, -1, -1], [-5, -2, 0]], "nearest_image_Å": 12.3, "means_over_directions_in_r²SCAN": {"optical_permittivity": 6.64, "static_permittivity": 10.0, "mean_longitudinal_optical_phonon_meV": 121}, "masses_of_one_band_and_valley_in_HSE06": {"electron": {"density_of_states": 0.35, "harmonic_mean": 0.34}, "hole": {"density_of_states": 1.6, "harmonic_mean": 0.68}}}, "notes_on_the_results": {"notes_with_values_in_HSE06_unless_they_name_another_method": ["This V_Si–v_C(+1) lies 0.09 eV above the lowest that was found at that charge, which lies on the hexagonal site of C and the hexagonal site of Si. The level between the two charges' lowest states, which needs a change of site, is at 0.32 eV from the valence band's edge."]}, "run_times": ["HSE06 relaxation and search for lower electronic states in our DFT code, 4 runs (159 atoms): 27 to 50 s each on one H100.", "HSE06 in our DFT code: both charges' relaxations, the points of both curves, and the searches for lower electronic states (159 atoms): 239 s on one H100.", "HSE06 relaxation of the perfect supercell, and band edges in the primitive cell, in our DFT code (160 atoms): 12 s on one H200.", "HSE06 electron–phonon couplings with the band edges in our DFT code (159 atoms): 153 s on one H100.", "DD-r²SCAN in our DFT code: both charges' relaxations, the points of both curves, and the searches for lower electronic states (159 atoms): 294 s on one H100.", "DD-r²SCAN relaxation of the perfect supercell, and band edges in the primitive cell, in our DFT code (160 atoms): 15 s on one H100.", "HISS in our DFT code: both charges' relaxations, the points of both curves, and the searches for lower electronic states (159 atoms): 314 s on one H100.", "HISS relaxation of the perfect supercell, and band edges in the primitive cell, in our DFT code (160 atoms): 33 s on one H200.", "r²SCAN in our DFT code: both charges' relaxations, the points of both curves, and the searches for lower electronic states (159 atoms): 1,121 s on 32 vCPUs (AMD EPYC 9755).", "r²SCAN relaxation of the perfect supercell, and band edges in the primitive cell, in our DFT code (160 atoms): 17 s on 32 vCPUs (AMD EPYC)."]}